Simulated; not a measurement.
{"fragment": "NiCl2", "formula": "NiCl2", "covered_by": "N(CH3)2*, 4 in the cell, or 3.5 a nm²", "face": "NiSi₂(111)", "about": "Part of a network of reactions for the thermal atomic layer deposition of NiSi2 on itself. The slab was cut from the crystal at rev-vdW-DF2's lattice (a = 5.437 Å), and is 10.9 Å thick, with its lowest 50% of atoms held and Si outermost. In rev-vdW-DF2 it had the lowest surface energy of 18 endings of 9 low-index faces that aren't polar, each in its smallest cell, at chemical potentials midway between those of the film's equilibria with its two neighbouring solids. In rev-vdW-DF2's tests of this slab with Cl, CO and an adatom, a finer k-mesh than the energies' moved an energy of adsorption by up to 0.02 eV (2.5%), a wider cell (where the site was the same) by 0.009 eV (1.1%), and more held layers by 0.01 eV (1.2%), where the percentages are of those energies' mean size.", "method": "Plane-wave PAW DFT in our DFT code. rev-vdW-DF2 made the structures and vibrations, from starts that learned potentials proposed, and r²SCAN+rVV10, optB88-vdW and RPBE are single points on those structures. optB88-vdW is close kin to rev-vdW-DF2, so their agreement shows little. RPBE has no dispersion, so it binds large fragments too weakly, to the slab and to each other. A star marks what is adsorbed. Energies are electronic, with no zero-point energy unless they say so. PET-MAD ran with D3 dispersion. The slab is Ni36Si72, with its lowest 54 atoms held, in a cell of 1.15 nm² by 27.5 Å, with a dipole correction. Its k-mesh is 2×2 shifted for structures and 3×3 shifted for energies, which are extrapolated from a Gaussian smearing of 0.2 eV. Each energy had a search for lower electronic states. rev-vdW-DF2's also tested for a magnet, and the other methods have spin only where it found one. In a bond or a structure the slab's atoms are marked (s) and the layer's (l), and z is from the slab's highest atom under the layer alone. Atoms count as bonded within 1.22 times the sum of their covalent radii plus 0.1 Å, and hollows of different stacking aren't told apart. Wavenumbers are with the slab held still, so by the reduced mass the stretch of a bond to one of its atoms is too low, by up to about half where that atom is much the lighter. The layer is held still too, so the stretch of a heavy atom's bond to one of its light atoms can be several times too low. The layer's copies are spectators, and whatever the equation names is added to them. Every structure has that same count, which stay whole on the slab but are arranged anew, and its energy is taken against the layer alone, as its own search arranged it, which needn't be the lowest way. What is added can squeeze the spectators into the rest of a small cell, which can cost more than on a wide face at this coverage. Only a metal atom that is added, bare or in a complex, may bond to spectators, and not if one of its ligands is their like. Any other bond to one counts as another species, and so as another step. Whether such a layer would form, or last at a process's temperature, isn't tested here.", "the_layer_alone_in_rev-vdW-DF2": {"copies_by_their_bonds": {"N to 1 Si": 4}}, "known_errors": ["Against 9 binding energies of H, O and small molecules on Ru, Rh and Ir, derived from measurements, the mean absolute error was 0.33 eV (29% of the mean size) in rev-vdW-DF2, 0.49 (43%) in r²SCAN+rVV10, 0.33 (29%) in optB88-vdW and 0.29 (25%) in RPBE. In rev-vdW-DF2, all of them were too strong. RPBE's error is mostly that of NH₃ and two alkanes, which it binds too weakly or not at all. In rev-vdW-DF2, 7 differences between them of over 0.2 eV (0.61 on average) were 25% off, and 100% had the right sign. So rev-vdW-DF2 missed our pass mark (0.2 eV and 25%, with differences under 50% off and 85% right in sign). Trends between faces are barely tested. No measured case had a halogen, a precursor or a large ligand, or was on Mo or a compound.", "In all 26 whole reactions that were checked against tabulated enthalpies (of metal halides, carbonyls and RuO₄), all four methods put the way from the gaseous precursor to the film too far uphill, by a mean 1.6 to 1.9 eV a molecule (47% to 57% of the mean size). Their spread doesn't show this error, and how it's shared among the steps is unknown.", "That check is of clean faces. Among spectators only two values were checked, water's binding among O on Ru and CO's barrier to burning among O on Rh (with 0.44 of a layer, against the measured 0.5), and the mean absolute error was 0.18 eV (20% of the mean size) in rev-vdW-DF2, 0.33 (37%) in r²SCAN+rVV10, 0.18 (21%) in optB88-vdW and 0.27 (30%) in RPBE. These are too few for a pass.", "A lower arrangement may exist. A fragment that is no step's reactant has seldom had such a start.", "Of 161 random states and tops on covered faces, a search twice as long from another seed found one lower by over 0.1 eV for 29 (18%), by 1.12 eV at most, and only a higher one for 25. It found one for 1 of the 2 that had none.", "In 14 random cases with no spin in the narrower cells, VASP's r²SCAN+rVV10 gave the saddles' heights over their two ends within 0.008 eV of this program's on average (1.0% of their mean size), and 0.04 eV at worst."], "search": "The learned potential PET-MAD relaxed 56 starts, and then 32 changes to the lowest. The starts brought the free molecule down onto the layer or into a hole in it, or took its poses from the clean face, so a lower form may lie behind a barrier. Some were set aside, as it broke up (9 starts); one of the slab's atoms left its site (2 starts). Another learned potential relaxed the lowest again. DFT relaxed 4 of the proposed structures.", "reaction": "NiCl2(g) → NiCl2*", "its_energy_eV": {"covered": {"rev-vdW-DF2": -2.76, "r²SCAN+rVV10": -2.36, "optB88-vdW": -2.86, "RPBE": -1.3, "range": "1.56 eV, 67% of their mean size (0.50 eV without RPBE)", "signs": "agree"}, "clean": {"rev-vdW-DF2": -3.18, "r²SCAN+rVV10": -2.77, "optB88-vdW": -3.18, "RPBE": -2.14}}, "rise_from_the_clean_face_eV": {"rev-vdW-DF2": 0.42, "r²SCAN+rVV10": 0.4, "optB88-vdW": 0.32, "RPBE": 0.84, "range": "0.52 eV, 105% of their mean size (0.10 eV without RPBE)", "signs": "agree"}, "entrance": "PET-MAD pressed the molecule through the layer onto the slab and lifted it off in several ways, and DFT relaxed only the highest point of the lowest one or two, with the height of its centre held and springs that keep its bonds from stretching far, which can raise it. A point whose layer then moved by over 0.8 Å is passed over, so the easiest way in may be lower. It lay 4.3 Å from the slab, and at -0.75 eV against the free molecule in rev-vdW-DF2. So no clear barrier over the gas was seen, but the potential may hide one further in. The layer moved by up to 0.5 Å in that relaxation, so a point further in may lie higher.", "in_rev-vdW-DF2": {"bonded": "Ni to 1 Ni and 2 Si; Cl to 1 Si", "bonded_on_the_clean_face": "Ni to 1 Ni and 2 Si; Cl to 1 Si (×2)", "bonds_to_the_slab_Å": {"Ni1–Si(s)": [2.31, 2.31], "Ni1–Ni(s)": [2.43], "Cl2–Si(s)": [2.18]}, "own_bonds_Å": {"Ni1–Cl2": 2.54, "Ni1–Cl3": 2.12}, "bader_charge_e": -1.1, "bader_charges_e": {"Ni1": 0.16, "Cl2": -0.69, "Cl3": -0.57}, "work_function_eV": {"the_layer_alone": 3.8, "with_it": 4.53}, "to_the_nearest_spectators_Å": ["Cl2–H(l) 2.69", "Ni1–H(l) 2.93", "Cl2–C(l) 3.37"], "structure_Å": "Ni1 0.00 0.00 1.27; Cl2 -2.07 -1.29 2.00; Cl3 0.81 0.75 3.09; Ni(s) -0.55 -0.37 -1.07; Si(s) 1.34 -1.33 -0.07; Si(s) -0.42 1.78 -0.13; Si(s) -2.42 -1.43 -0.15; H(l) -0.93 -3.32 3.34; H(l) -2.19 1.82 1.96; C(l) -5.34 -1.84 2.55"}, "doubts": ["Some of these results are doubtful; see the notes after them."], "notes_on_the_results": {"doubts": ["On PET-MAD 11 of 56 starts of NiCl2* broke up, so it may split where it reaches the slab, as most of those starts put it in a ready hole in the layer. Its state is only the lowest that stayed whole.", "On PET-MAD 18 of 48 starts of NiCl2* on the clean face broke up, so it may split as it lands. Its state is only the lowest that stayed whole."]}, "run_times": ["a search for a fragment's layers with the learned potential PET-MAD (189 atoms): 6,676 s on 16 vCPUs (AMD EPYC).", "anneals by molecular dynamics, and relaxations with a learned potential, and not DFT (144 atoms): 36 s on one shared H100.", "relaxations with a learned potential, and not DFT, 2 runs (144 to 147 atoms): 2 s each on one shared H100.", "rev-vdW-DF2 relaxation of a slab in our DFT code, 9 runs (144 to 147 atoms): 121 to 453 s each on 16 vCPUs (AMD EPYC, Intel Xeon).", "rev-vdW-DF2 single point on a slab in our DFT code, with a search for lower electronic states, 5 runs (144 to 147 atoms): 49 to 859 s each on 16 vCPUs (AMD EPYC, Intel Xeon).", "a search for a fragment's poses with the learned potential PET-MAD (111 atoms): 668 s on 16 vCPUs (AMD EPYC).", "a search for a fragment's poses among spectators with the learned potential PET-MAD (147 atoms): 2,060 s on 16 vCPUs (AMD EPYC).", "r²SCAN+rVV10 single point on a slab in our DFT code, with a search for lower electronic states, 3 runs (144 to 147 atoms): 164 to 480 s each on 16 vCPUs (AMD EPYC, Intel Xeon).", "optB88-vdW single point on a slab in our DFT code, with a search for lower electronic states, 3 runs (144 to 147 atoms): 62 to 119 s each on 16 vCPUs (AMD EPYC).", "RPBE single point on a slab in our DFT code, with a search for lower electronic states, 3 runs (144 to 147 atoms): 59 to 139 s each on 16 vCPUs (AMD EPYC, Intel Xeon).", "rev-vdW-DF2 force constants of an adsorbate by finite differences in our DFT code (147 atoms): 458 s on 16 vCPUs (Intel Xeon).", "rev-vdW-DF2 relaxation with a molecule's height held in our DFT code, with the learned potential PET-MAD choosing the steps, 2 runs (147 atoms): 409 to 1,068 s each on 16 vCPUs (AMD EPYC, Intel Xeon).", "rev-vdW-DF2 single point on a slab in our DFT code, with a search for lower electronic states (147 atoms): 1,482 s on 32 vCPUs (Intel Xeon).", "r²SCAN+rVV10 single point on a slab in our DFT code, with a search for lower electronic states (147 atoms): 8,041 s on 32 vCPUs (Intel Xeon).", "optB88-vdW single point on a slab in our DFT code, with a search for lower electronic states (147 atoms): 701 s on 32 vCPUs (AMD EPYC).", "RPBE single point on a slab in our DFT code, with a search for lower electronic states (147 atoms): 692 s on 32 vCPUs (AMD EPYC)."]}